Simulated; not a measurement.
{"title": "A matched pair for the selective deposition of Ru: RuO₄, with no inhibitor, on hydroxylated SiGe and on SiO₂", "precursor": "RuO₄ [ruthenium tetroxide]", "series": ["Selective deposition: RuO₄ [ruthenium tetroxide], with no inhibitor, on two surfaces. The first is each member in turn, and the second is amorphous SiO₂ with 4.1 OH per nm²", "Selective deposition: each precursor, with no inhibitor, on two surfaces. The first is Si₀.₅Ge₀.₅(100), with OH on each dimer's Si and H on its Ge, on alternate sides of the row, and the second is amorphous SiO₂ with 4.1 OH per nm²"], "method": "Plane-wave PAW DFT, on periodic slabs. Learned potentials quenched any glass and proposed the poses and paths, and r²SCAN+rVV10 refined the lowest, so it gives the structures, bond lengths and charges. The other functionals' energies are single points on those structures, with hybrids only where the slab has a gap. A lower pose or path may exist, and only a few sorts of first reaction were searched.", "known_errors": "Such calculations failed our test of whether they predict a measured selectivity. A kinetic rule, which we fixed beforehand, turned their energies into a call of growth on one surface, on the other, or with no selectivity. It was right for 22 of 50 published cases (44%), where always saying “no selectivity” is right for 25. Of the 25 selective cases it got 6 and had 3 backwards, and it called 9 of the other 25 selective. Where all the functionals agreed it was right for 19 of 38. On 24 further cases it got 11, as does that same guess. This tests the slabs, the energies and that rule together, and says nothing of any one energy's accuracy. The simpler comparisons of rates that are given here weren't tested themselves, and neither they nor the methods' agreement should be read as a forecast of whether or where a film grows. Each surface is one small, ideal patch, which is taken to stay as it is. A rate is that of the most reactive site that was found, however scarce, so a face with few such sites can seem as reactive as one with many. Steps, grain boundaries, dirt, later reactions, the precursor's decomposition in the gas and the growth of nuclei are left out, so a ratio of first steps' rates isn't a film's selectivity. This method's transition states missed our check against measurements: r²SCAN+rVV10 put 18 of 19, mostly of small molecules on silicon and metals, lower against the gas than experiments do, and was off by 0.38 eV on average (76% of their mean size, or 3.7 decades in a rate at 250 °C), and rev-vdW-DF2 by 0.30 eV (59%). A second check judged r²SCAN+rVV10's mean errors by pass marks that we fixed beforehand. Its measurements are mostly of small molecules, and its desorptions mostly of weakly bound ones, near 200 K. The 55 free-energy barriers to desorption from metals were 22% off, mostly too high, which passes, but is no better than guessing one value for all (rev-vdW-DF2 was 30% off, mostly too low, and misses). Without Au and Ag r²SCAN+rVV10's error is 32%, which would miss. The 31 on bare oxides and graphite were 18% off, which passes (rev-vdW-DF2 was 29% off, and misses). The 20 prefactors of desorption were 1.5 decades off, mostly too high, which only just passes, but is no better than guessing one value for all. The 16 free-energy barriers to a first reaction on metals were 26% off, mostly too low, which misses (rev-vdW-DF2 was 26% off, mostly too low, and misses). The 14 free-energy barriers to a layer's decomposition on metals were 51% off, mostly too high, which misses, and is no better than guessing one value for all (rev-vdW-DF2 was 50% off, and misses). The worst was four times too high, in a perfect layer that left its fragments no free site, and 3 more layers gave no value. The 10 chances that a precursor reacts at a collision were 4.2 decades off, too high in 8, which misses, and is no better than guessing one value for all (rev-vdW-DF2 was 4.0 decades off, too high in 8, and misses). About half of those references are our estimates from the dose that saturates a face, whereas the calculation is for its best site. The 12 chances that H₂ or CH₄ reacts at a collision with a metal were 1.6 decades off, too high in 12, which passes (rev-vdW-DF2 was 1.0 decades off, too high in 10, and passes). The 43 full layers' densities were 27% off, which misses. On metals the outcome was right for 42 of 43 molecules that react on heating, and 18 of 27 that leave whole, which misses. Another 5 of its slowest cases hadn't ended. No rate was checked for a precursor of Mo, Ru or Hf, on a native oxide, or for any precursor on a layer. The SiO₂ slab isn't in its lowest form. The values here count from the slab as it was prepared, unless they say otherwise.", "definitions": "Energies are electronic ones, in eV, with no zero-point term. A binding energy, a top and a reaction energy count from the surface and the molecule apart, and are negative where they lie lower. A reaction's top is its highest saddle, or what stands in for one, and its products may lie higher still. Its barrier is that top above the whole molecule's bound state, as it's given. No barrier was searched between that state and the gas or a path's start, so the desorption barrier is taken as the binding's size. A reaction's values are those of the site where its path was followed, and its product may lie lower at another. A table of the fastest reaction's rates takes each method's own fastest at each temperature. A star marks what is bound to the surface, and ·H a molecule or ligand that has taken up a hydrogen.", "rates": {"about": "Rates are by transition-state theory, from each named method's energies on r²SCAN+rVV10's structures, with a value for each temperature. The spread is the range of the methods' logarithms. rev-vdW-DF2 and optB88-vdW are close kin, so their agreement shows little. Gases are ideal, with their translation, rigid rotation, symmetry number and spin. Calculated vibrations are r²SCAN+rVV10's harmonic ones, of the whole molecule and of the surface's light atoms that it engages. A small imaginary one counts as real, and any under 50 cm⁻¹ is raised to that. Estimated vibrations come from a rule of ours, which turns a gas's rigid motions into soft vibrations and is fitted to calculated ones, so their prefactors are only typical ones. On 919 calculated states, most of them outside that fit, it misses the free energy's thermal part by 12% on average (about 13-fold in a rate at 280 °C), and by far more with bulky ligands, so it's shifted to match a like calculated state where there is one. Every site is taken to cover 0.2 nm², to match the calculated one, to ignore its neighbours and to trap each molecule that strikes it while it's empty. Desorption follows from that by detailed balance. “At once” marks a constant over kT/h, about 10¹³ s⁻¹, where this theory fails and no spread is given. A reaction's rate is how fast an unreacted site is converted for good, if that were its only reaction. A product can fall back until its by-product leaves, or until a further step uses it up, which is assumed to take a second. Only the time that a site spends unreacted is counted, so a rate can exceed that step's. The rate includes the wait for a molecule, so it can't exceed the collisions, and methods that all reach that limit may still differ on the barrier. Tunnelling, other conformers and a weakly bound molecule's free gliding are left out, so the spread isn't the whole error. These are single steps on an ideal face, and not rates of growth.", "celsius": [150, 250, 350], "pressures_Pa": {"precursor": 10}}, "surfaces": {"hydroxylated SiGe": {"is": "Si₀.₅Ge₀.₅(100), with OH on each dimer's Si and H on its Ge, on alternate sides of the row", "note": "The alloy is one random arrangement, with each layer half Ge and every dimer Si–Ge, whereas Ge gathers at a real face.", "slab's_band_edges_from_the_vacuum_eV": {"r²SCAN+rVV10": {"highest_filled": -4.72, "lowest_empty": -3.24}, "HSE06-D3(BJ)": {"highest_filled": -4.98, "lowest_empty": -3.09}}}, "SiO₂": {"is": "amorphous SiO₂ with 4.1 OH per nm²", "note": "This is one patch of 1.5 nm² of one glass, whose sites differ from each other and from other patches'. It has strained small rings, and hollows about 5 Å deep.", "slab's_band_edges_from_the_vacuum_eV": {"r²SCAN+rVV10": {"highest_filled": -8.15, "lowest_empty": -1.93}, "HSE06-D3(BJ)": {"highest_filled": -9.09, "lowest_empty": -1.75}}}}, "precursor_on_the_clean_surfaces": {"hydroxylated SiGe": {"cell": "1.22 nm², 84 atoms before the gas, 2×2 k-points and 540 eV", "doubts": ["Some of these results are doubtful; see the notes after them."], "whole_molecule": {"held_by": "1 hydrogen bond between its O and the face's H", "shortest_distances_Å": {"its O to the face's H": 1.79}, "binding_energy_eV": {"r²SCAN+rVV10": -0.83, "rev-vdW-DF2": -0.75, "optB88-vdW": -0.91, "HSE06-D3(BJ)": -0.72, "spread": "0.19 eV (23%)"}, "vibrations": "calculated", "desorption": {"log10_prefactor_per_second_at_250_C": 15.9, "log10_rate_constant_per_second": {"r²SCAN+rVV10": [7.1, 8.8, 9.9], "rev-vdW-DF2": [8.0, 9.5, 10.6], "optB88-vdW": [6.1, 8.0, 9.3], "HSE06-D3(BJ)": [8.5, 9.9, 10.9], "spread": [2.4, 1.9, 1.6]}}}, "fastest_reaction_by_r²SCAN+rVV10_at_250_C": {"equation": "Ge–H* + RuO₄ → Ge–(RuO₄·H)*", "doubts": ["Some of these results are doubtful; see the notes after them."], "sort": "addition of the face's Ge–H to its oxo ligand", "lengths_at_its_top_Å": {"Ge–H, parting": 1.58, "H–O, forming": 1.72, "O–Ge, forming": 2.79}, "barrier_eV": {"r²SCAN+rVV10": 0.17, "rev-vdW-DF2": 0.07, "optB88-vdW": 0.11, "HSE06-D3(BJ)": 0.14, "spread": "0.10 eV (59%)"}, "top_eV": {"r²SCAN+rVV10": -0.66, "rev-vdW-DF2": -0.69, "optB88-vdW": -0.8, "HSE06-D3(BJ)": -0.58, "spread": "0.22 eV (33%)"}, "reaction_energy_eV": {"r²SCAN+rVV10": -3.32, "rev-vdW-DF2": -2.88, "optB88-vdW": -3.04, "HSE06-D3(BJ)": -4.0, "spread": "1.12 eV (34%)"}, "vibrations": "calculated", "log10_prefactor_per_second_at_250_C": 12.0, "notes_on_the_results": {"doubts": ["Its reaction energy is that of a lower form of the product, to which no way was calculated."]}}, "log10_rate_of_the_fastest_reaction_per_site_per_second": {"r²SCAN+rVV10": [4.3, 4.2, 4.2], "rev-vdW-DF2": [4.3, 4.3, 4.2], "optB88-vdW": [4.3, 4.3, 4.2], "HSE06-D3(BJ)": [4.3, 4.2, 4.0], "spread": [0.0, 0.1, 0.2]}, "other_reactions": [{"equation": "O–H* + RuO₄ → O–RuO₃(OH)*", "r²SCAN+rVV10": {"top_eV": -0.35, "reaction_energy_eV": -0.77}, "notes_on_the_results": {"doubts": ["At 250 °C its product mostly falls back.", "A path with a saddle 0.76 eV lower was passed over, for its poorer product or its other stages."]}}], "notes_on_the_results": {"doubts": ["In r²SCAN+rVV10 the bound molecule closes the slab's gap, so part of an electron has probably moved between them, and the binding may depend more than usual on the cell and the functional.", "The search for poses also met a reacted state at about -5.9 eV in r²SCAN+rVV10, below the bound molecule and every product on the surface that is given. No path to it is given, so the molecule may be held more firmly than these values and rates suggest.", "D3's coefficients for Ru switch near these structures, by a step of about 0.12 eV for each such atom, so HSE06-D3(BJ)'s values are less sure."]}}, "SiO₂": {"cell": "1.45 nm², 101 atoms before the gas, 1×1 k-points and 540 eV", "whole_molecule": {"held_by": "no bond or hydrogen bond, going by distances", "shortest_distances_Å": {"its Ru to the face's O": 3.24}, "bader_charge_of_the_bound_molecule_e": -0.02, "binding_energy_eV": {"r²SCAN+rVV10": -0.64, "rev-vdW-DF2": -0.49, "optB88-vdW": -0.7, "HSE06-D3(BJ)": -0.7, "ωB97M-V": -0.62, "spread": "0.21 eV (33%)"}, "vibrations": "calculated", "desorption": {"log10_prefactor_per_second_at_250_C": 15.2, "log10_rate_constant_per_second": {"r²SCAN+rVV10": [8.9, 10.1, 10.9], "rev-vdW-DF2": [10.6, 11.5, 12.1], "optB88-vdW": [8.2, 9.5, 10.4], "HSE06-D3(BJ)": [8.2, 9.6, 10.5], "ωB97M-V": [9.1, 10.3, 11.1], "spread": [2.4, 2.0, 1.7]}}}, "fastest_reaction_by_r²SCAN+rVV10_at_250_C": {"equation": "O–H* + RuO₄ → O–RuO₃(OH)*", "doubts": ["Some of these results are doubtful; see the notes after them."], "sort": "addition of the face's O–H to its oxo ligand", "lengths_at_its_top_Å": {"O–H, parting": 1.39, "H–O, forming": 1.07, "Ru–O, forming": 2.22}, "bader_charge_of_the_gas's_atoms_at_its_end_e": -0.1, "barrier_eV": {"r²SCAN+rVV10": 1.28, "rev-vdW-DF2": 1.2, "optB88-vdW": 1.24, "HSE06-D3(BJ)": 1.5, "ωB97M-V": 1.59, "spread": "0.39 eV (30%)"}, "top_eV": {"r²SCAN+rVV10": 0.64, "rev-vdW-DF2": 0.71, "optB88-vdW": 0.53, "HSE06-D3(BJ)": 0.81, "ωB97M-V": 0.97, "spread": "0.44 eV (69%)"}, "reaction_energy_eV": {"r²SCAN+rVV10": 0.51, "rev-vdW-DF2": 0.62, "optB88-vdW": 0.41, "HSE06-D3(BJ)": 0.64, "ωB97M-V": 0.67, "spread": "0.26 eV (51%)"}, "vibrations": "calculated", "log10_prefactor_per_second_at_250_C": 11.0, "notes_on_the_results": {"doubts": ["By r²SCAN+rVV10 at 250 °C its product mostly falls back, so its rate rests on the assumed further step, and would be higher if that is quicker."]}}, "log10_rate_of_the_fastest_reaction_per_site_per_second": {"r²SCAN+rVV10": [-19.1, -17.8, -16.9], "rev-vdW-DF2": [-20.4, -18.8, -17.7], "optB88-vdW": [-17.9, -16.8, -16.0], "HSE06-D3(BJ)": [-20.7, -19.1, -17.9], "ωB97M-V": [-21.1, -19.4, -18.2], "spread": [3.2, 2.6, 2.2]}}}, "comparison": {"about": "These are calculated steps on ideal slabs, and no forecast of whether or where a film grows, even where the methods agree. A rule that we built on such steps called 22 of 50 published cases of selective deposition rightly (44%), where always saying “no selectivity” gets 25. What follows comes from the same states as the rates above. The precursor's uptake is how often an empty site gains it for at least a second. Where the bound molecule stays that long, every collision is assumed to count, less any that a calculated saddle before that state turns back. Otherwise it's the collisions times the chance of its likeliest reaction that leaves its central atom there. It has a range where a product can fall back or carry that atom off, or where the whole molecule, if it ignored its neighbours, would fill most sites but leaves within a second, as the further step that uses that state up takes a second or no time. Where r²SCAN+rVV10 has a by-product leave within that second, its calculated exit is the further step, and gives no range.", "log10_of_the_precursor's_uptake_on_hydroxylated SiGe_over_that_on_SiO₂": {"r²SCAN+rVV10": ["11.3 to 23.4", "10.0 to 22.0", "9.0 to 21.0"], "rev-vdW-DF2": ["12.2 to 24.7", "10.7 to 23.1", "9.6 to 21.9"], "optB88-vdW": ["10.1 to 22.2", "9.0 to 21.1", "8.2 to 20.2"], "HSE06-D3(BJ)": ["13.3 to 25.0", "11.6 to 23.3", "10.3 to 22.0"], "spread": [3.2, 2.6, 2.1]}, "at_250_C": "By r²SCAN+rVV10, on hydroxylated SiGe the precursor is taken up by reacting (Ge–H* + RuO₄ → Ge–(RuO₄·H)*), at about 10^4 s⁻¹. On SiO₂ the precursor is taken up by reacting (O–H* + RuO₄ → O–RuO₃(OH)*), at under 10^-10 s⁻¹, or at about 10^-6 s⁻¹ if that product, which can fall back, is used up at once. Its calculated uptake is at least tenfold faster on hydroxylated SiGe by all 4 methods."}, "run_times": {"about": "Measured hours of all the calculations that this pair draws on, most of which other records share. A card is a GPU.", "programs": ["dft", "dft", "PET-MAD-S 1.6.0", "simple-dftd3 1.7"], "r²SCAN+rVV10": {"core_hours": 462.33}, "rev-vdW-DF2": {"core_hours": 17.38}, "optB88-vdW": {"core_hours": 12.6}, "HSE06-D3(BJ)": {"core_hours": 83.08, "card_hours": 0.03}, "ωB97M-V": {"core_hours": 0.08, "card_hours": 0.05}, "searches, and other runs": {"core_hours": 69.14, "card_hours": 0.1}}}